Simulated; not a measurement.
{"material": "amorphous Lu₂O₃ on GaN", "family": "amorphous insulators on GaN and silicon carbide", "design": {"channel": "GaN", "host": "Lu", "guest": null, "share": 0.3, "nitrogen": 0}, "what": "band alignment of amorphous Lu₂O₃ on GaN(0001)", "method": "The line-up is the mean of 10 stacks in r²SCAN, and the insulator's edges are the median of 6 vibrating cells in dielectric-dependent PBE0. All were quenched with the learned potential PET-MAD. The channel's edges are HSE06's, with spin–orbit coupling. The code is our DFT code, but for the channel's lattice and spin–orbit shift and the permittivity, which are VASP's. The interfaces are abrupt, with no interlayer. A stack has a gap if r²SCAN gives it over 0.3 eV at its one k-point. The others are averaged in, and the barriers are unsound if they are the majority. The optical permittivity is from r²SCAN in VASP.", "check_against_measurements": {"summary": "Barriers for holes were compared with 18 photoemission values from three groups, mostly of simple oxides on GaN. A change of insulator within one group's values was 0.63 eV off, against 1.03 eV for predicting no change, but among the metal oxides alone it was hardly better than predicting no change. Barriers for electrons failed the same check (1.6 eV off, no better than no change), and oxynitrides, the interface's own dipole and the other properties are unchecked.", "properties": {"barrier for holes": {"bar": "missed, with an error in a change of 0.63 eV, where 0.5 was allowed and predicting no change gives 1.03", "least_change_taken_as_resolved": "0.65 eV"}}, "failed": {"barrier for electrons": "an error in a change of 1.63 eV, against a bar of 0.50 and 1.60 for predicting no change"}}, "known_limit": "Against 12 measured cases on GaN and SiC, ten of this method's conduction edges were within about 0.8 eV, as often high as low. MgO's was about 3 eV too low, and that of an oxide of Al and Ti 1.5 eV too high. So a change in the barrier for electrons between insulators was no better than predicting none.", "caveats": ["By our own rule, a cell is partly crystallised if its cations' strongest Bragg peak is over half a perfect crystal's. Glassy ones have 0.15 to 0.4 of it, and some lie between.", "The hybrid's gaps of these glasses can miss those of real films by about 2 eV either way. Silica's is 9.9 eV against a measured 8.9 (Afanas'ev and Stesmans, 2000), and MgO's barriers on GaN are 2.3 eV for holes and 0.1 for electrons, against a measured 1.2 and 2.8 (Supardan and colleagues, 2019)."], "percent_of_stacks_with_a_gap": 100.0, "channel_gap_ev": 3.154, "values": {"electron_barrier_ev": 1.24, "hole_barrier_ev": 1.1, "insulator_gap_ev": 5.494, "density_g_cm3": 9.266, "optical_permittivity": 3.665}, "standard_errors_of_sampling": {"electron_barrier_ev": 0.2, "hole_barrier_ev": 0.187, "insulator_gap_ev": 0.098, "density_g_cm3": 0.089, "optical_permittivity": 0.029}, "partly_crystallised_but_counted_with_the_rest": {"stacks": "2 of 10", "cells_of_the_glass": "2 of 6"}, "definitions": "The barrier for holes is the channel's valence edge less the insulator's, and that for electrons is the insulator's conduction edge less the channel's. By our own rule, the glass's valence edge passes over one filled level for every 20 anions, which in oxides usually puts it 0.2 to 0.7 eV under the highest, and with nitrogen can put it further. Its conduction edge passes over up to as many empty levels that are spread over fewer than ten atoms.", "run_times": ["r²SCAN and HSE06 on the channel's crystal in our DFT code (4 atoms): 11 s on 16 vCPUs (Intel Xeon).", "melt, quench and vibrations of the glass with PET-MAD, 6 runs (100 atoms): 776 to 1,995 s each on 4 vCPUs (AMD EPYC, Intel Xeon).", "r²SCAN relaxation of the glass in our DFT code, 6 runs (100 atoms): 135 to 831 s each on 16 vCPUs (AMD EPYC).", "levels of the glass in our DFT code, once with HSE06 and twice with dielectric-dependent PBE0, 6 runs (100 atoms): 531 to 915 s each on 16 vCPUs (AMD EPYC, Intel Xeon).", "melt and quench of the insulator on the channel with PET-MAD, 10 runs (282 atoms): 927 to 1,490 s each on 16 vCPUs (AMD EPYC, Intel Xeon).", "r²SCAN relaxation of the stack in our DFT code, 10 runs (372 atoms): 522 to 784 s each on 16 vCPUs (AMD EPYC, Intel Xeon)."]}